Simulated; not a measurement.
{"what": "The least recoil energy that knocks HfF off a surface, as in sputtering and in the ion step of plasma atomic layer etching", "surface": "fluorinated monoclinic HfO₂(001), with 7.6 bridging F per nm², then modified (O replaced by 2 F: 1 in the cell, or 0.9 per nm²)", "kick": "It's given to the group HfF, led by its Hf, along the outward normal. All its atoms get the same velocity, whereas a real collision usually hits one. Of a recoil of the Hf alone, only 90% would be the motion of the group as a whole, so its threshold could be quite different.", "series": "Other records change the material, its ending, the modifier, its coverage, the kicked atoms or the angle.", "method": "Born–Oppenheimer molecular dynamics in plane-wave PAW DFT, with r²SCAN in VASP, a cutoff of 400 eV and no dipole correction. It has Γ alone, Gaussian smearing of 0.08 eV, whose free energy it follows, and the PAW files F, Hf_pv and O.", "search": "The kicked atoms are given one common velocity, and the rest start still, at 0 K. Velocity Verlet moves them on VASP's forces, with no thermostat and a time step that keeps each move under about 0.1 Å. As bonds stretch, the electrons are solved again from spin-polarised starts, and a lower state is taken. A trial near the threshold then goes back to about where that state became the lower. The energy that it still gains is added to the outward motion of the kicked atoms and their ligands. A trial ends once the leading atom has turned back, or has come clear, with whatever it carries, by 2.5 Å more than the covalent radii's sum and at least 4 Å, or by 0.8 Å less once it's over the whole slab and pulled by under 0.2 eV/Å. One that does neither in 1.6 ps or 700 steps, or that nears the slab's next image, counts as not leaving. One that is clear counts as leaving if it has energy to spare. That is its kinetic energy along the normal, less the binding that remains and the numerical drift of the total energy, of which a hot molecule, or one with atoms that weren't kicked, is charged only its rise's share. The binding comes from the slab and the fragment calculated apart, each neutral and as it stands. Kicks are tried until one that takes it off and one that doesn't lie within 6%. That assumes that a stronger kick never does less, which can fail where the atom runs into others or can take them with it. Where that seemed likely, a weaker kick was tried too.", "limits": "This is one site and one direction, and counts only the first flight. What leaves is taken to be neutral, and the electrons stay in their lowest state that was found. Their total spin is free to change, which a real flight may be too quick for, and would then cost more. There are no vibrations, which would spread the threshold, and no spin–orbit coupling, which would lower it for a heavy open-shell atom. It isn't the ion energy at which sputtering begins, since an ion passes on only part of its energy, and that has to be turned outwards.", "check_against_measurements": "Three thresholds in r²SCAN were checked against electron-beam damage. A threshold's largest part is the energy to free an atom, which was checked by 24 elements' cohesive energies, without zero-point or spin–orbit terms. In r²SCAN those are a mean of 0.36 eV (6%) off, and the differences between elements 0.51 eV (25%), of which 94% have the right sign. The three thresholds meet the marks that were set beforehand, and those differences miss theirs, of 20%. Neither check has a surface of this sort, so it's unchecked.", "slab": "Hf₃₂F₁₈O₅₅, over 106 Å². The slab was cut from the bulk crystal, with 4 trilayers, of which the lowest is held. Water was split on it, at places that were sought with the learned potential PET-MAD and ranked in r²SCAN+rVV10, and each OH was then replaced by F. Its back has the same ending, which is held too. Of the surface before its modification: A form in which half of the F have changed places with O is lower by about 0.01 eV for each F. The modified layer is the lowest, in r²SCAN+rVV10 in our DFT code, of those that learned potentials proposed after 5,707 trial structures. A plasma leaves a layer that is less ordered, and often thicker. A search found a rearranged form of the unmodified surface that r²SCAN+rVV10 puts 0.20 eV a cell lower, which wasn't used. Its lattice is r²SCAN+rVV10's, from our DFT code. Its free atoms were relaxed in r²SCAN in VASP, to a largest force of 0.04 eV/Å.", "threshold_in_r²SCAN": {"eV": 15.8, "between_eV": [15.49, 16.03], "found": "as the middle of those two kicks, to within 1.7%", "the_Hf_leaves_just_above_it_as": "HfF₄"}, "the_kicked_atoms": {"about": "In r²SCAN, before the kick. Bonds are judged by distance, up to 1.25 times the covalent radii's sum, but none is counted between a compound's cations, and only one for an H on a non-metal. Bader's charges scatter by about 0.1 e between like atoms.", "kicked_mass_Da": 197.5, "depth_of_the_Hf_under_the_highest_atom_Å": 1.7, "bonds_to_the_rest_Å": {"Hf–O": [2.04, 2.25, 2.27], "Hf–F": [2.08, 2.09, 2.09]}, "bonds_within_the_group_Å": {"Hf–F": [1.9]}, "in_the_way": "Going straight, a kicked Hf would pass 1.86 Å from F 97. They're 2.08 Å apart at rest, and their covalent radii sum to 2.32. That atom is carried off too.", "Bader_charges_e": {"the_kicked_Hf": 2.74, "the_whole_group": 2.07, "mean_of_the_atoms_that_hold_it": {"F": -0.73, "O": -1.32}}, "the_slab's_gap_on_these_k_points_eV": 4.77}, "frozen_removal_energy": {"about": "The energy to take the kicked atoms far away with every atom frozen, theirs and the slab's, as single points on the r²SCAN structure. The slab and the free atoms are each neutral, and each the lowest that a few starting spins led to. The other methods start from r²SCAN's electronic states, and only rVV10 has long-range dispersion. Nothing relaxes, so it's more than a desorption energy.", "eV": {"r²SCAN": 20.93, "r²SCAN+rVV10": 21.31, "PBEsol": 20.34, "RPBE": 18.2, "HSE06": 21.03}, "the_methods": "agree that it costs energy", "spread_eV": 3.11, "spread_%_of_r²SCAN's": 14.8, "moments_in_r²SCAN_μB": {"free HfF": 1, "the slab that is left": 3.0}}, "trials_in_r²SCAN": [{"kick_eV": 13.51, "outcome": "the Hf turned back", "after_fs": 624, "steps_calculated": 214, "highest_rise_of_the_group's_centre_Å": 6.11, "drift_of_the_total_energy_%_of_the_kick": 8.6}, {"kick_eV": 15.49, "outcome": "the Hf turned back", "after_fs": 628, "steps_calculated": 223, "highest_rise_of_the_group's_centre_Å": 6.51, "drift_of_the_total_energy_%_of_the_kick": 6.6}, {"kick_eV": 16.03, "outcome": "HfF₄ leaves", "after_fs": 414, "steps_calculated": 151, "highest_rise_of_the_group's_centre_Å": 7.45, "binding_that_remains_eV": 0.02, "spare_eV": 1.91, "drift_of_the_total_energy_%_of_the_kick": 4.2}, {"kick_eV": 16.59, "outcome": "HfF₄ leaves", "after_fs": 307, "steps_calculated": 117, "highest_rise_of_the_group's_centre_Å": 6.54, "binding_that_remains_eV": 0.01, "spare_eV": 3.41, "drift_of_the_total_energy_%_of_the_kick": 3.4}, {"kick_eV": 17.77, "outcome": "HfF₄ leaves", "after_fs": 190, "steps_calculated": 78, "highest_rise_of_the_group's_centre_Å": 4.87, "kinetic_energy_along_the_normal_eV": 5.43, "binding_that_remains_eV": 0.21, "spare_eV": 4.88, "drift_of_the_total_energy_%_of_the_kick": 2.7}, {"kick_eV": 29.61, "outcome": "HfF₄ leaves", "after_fs": 110, "steps_calculated": 67, "highest_rise_of_the_group's_centre_Å": 4.44, "kinetic_energy_along_the_normal_eV": 17.33, "binding_that_remains_eV": -0.01, "spare_eV": 17.05, "drift_of_the_total_energy_%_of_the_kick": 1.3}], "the_slowest_flight_that_left": {"about": "In r²SCAN, after the kick of 16.03 eV. The rise, the kinetic energy and the pull are along the normal, for the centre of mass of the kicked atoms with any ligands that hung on them, less any that have broken away. Their moment is that within the PAW spheres, which hold only part of it.", "columns": ["fs", "rise_Å", "kinetic_energy_eV", "the_cell's_potential_energy_eV", "pull_back_eV_per_Å", "moment_μB"], "rows": [[14.47, 0.56, 14.5, 1.36, 4.18, 0.0], [26.7, 1.01, 12.53, 2.47, 4.72, 0.0], [41.57, 1.5, 9.97, 3.81, 5.69, 0.0], [59.0, 2.0, 7.0, 5.87, 5.71, 0.0], [82.78, 2.55, 4.4, 7.27, 4.15, 0.0], [107.59, 3.01, 2.76, 8.14, 2.16, 0.0], [140.45, 3.53, 2.71, 8.83, -0.36, 0.0], [171.56, 4.04, 2.61, 9.18, -0.04, 0.0], [201.56, 4.52, 2.65, 10.25, 0.05, 0.0], [231.56, 5.0, 2.6, 10.57, 0.22, 0.0], [266.17, 5.53, 2.1, 9.69, 1.84, 0.0], [303.17, 6.03, 1.76, 10.17, 0.32, 0.0], [341.86, 6.53, 1.74, 10.29, -0.73, 0.0], [380.86, 7.03, 1.6, 10.12, -0.25, 0.0]], "hardest_pull_eV_per_Å": 6.11, "at_a_rise_of_Å": 1.79, "as_HfF₄_comes_clear": {"angle_from_the_normal_deg": 28, "kinetic_energy_of_its_sideways_motion_eV": 0.66, "kinetic_energy_of_its_rotation_and_vibration_eV": 0.38, "kinetic_energy_of_the_slab_eV": 2.24, "largest_move_of_an_atom_of_the_slab_Å": 4.94}}, "tests_of_the_method": {"The frozen removal energy in r²SCAN on a shifted 2×2 mesh": {"eV": 20.97, "difference_eV": 0.03, "difference_%": 0.2}}, "structure": {"about": "In Å, with atoms counted from 0.", "cell": [[10.179, 0.0, 0.0], [0.0, 10.368, 0.0], [0.0, 0.0, 25.2]], "symbols": ["F", "F", "F", "F", "O", "O", "O", "O", "F", "F", "F", "F", "Hf", "Hf", "Hf", "Hf", "Hf", "Hf", "Hf", "Hf", "O", "O", "O", "O", "O", "O", "O", "O", "O", "O", "O", "O", "O", "O", "O", "O", "Hf", "Hf", "Hf", "Hf", "Hf", "Hf", "Hf", "Hf", "O", "O", "O", "O", "O", "O", "O", "O", "O", "O", "O", "O", "O", "O", "O", "O", "Hf", "Hf", "Hf", "Hf", "Hf", "Hf", "Hf", "Hf", "O", "O", "O", "O", "O", "O", "O", "O", "O", "O", "O", "O", "O", "O", "O", "O", "Hf", "Hf", "Hf", "Hf", "Hf", "Hf", "Hf", "Hf", "F", "F", "F", "O", "O", "F", "F", "F", "F", "O", "F", "F", "F"], "positions": [[4.031, 1.17, 2.0], [4.032, 6.354, 2.0], [9.121, 1.17, 2.0], [9.121, 6.354, 2.0], [4.256, 8.927, 2.235], [9.346, 8.927, 2.235], [4.256, 3.742, 2.235], [9.346, 3.743, 2.235], [6.488, 6.151, 2.609], [6.487, 0.966, 2.609], [1.398, 0.966, 2.609], [1.398, 6.151, 2.609], [8.123, 10.096, 3.149], [8.124, 4.912, 3.149], [3.034, 10.096, 3.149], [3.034, 4.912, 3.149], [0.0, 7.572, 3.374], [0.001, 2.387, 3.374], [5.09, 7.572, 3.374], [5.09, 2.387, 3.374], [6.765, 3.53, 3.748], [1.676, 8.714, 3.748], [1.676, 3.53, 3.748], [6.765, 8.714, 3.748], [8.695, 6.424, 4.466], [3.606, 1.24, 4.466], [8.695, 1.24, 4.466], [3.606, 6.424, 4.466], [9.116, 9.08, 4.768], [4.037, 9.073, 4.757], [9.122, 3.893, 4.759], [4.03, 3.895, 4.76], [5.929, 6.797, 5.269], [5.941, 1.606, 5.262], [0.848, 6.791, 5.263], [0.842, 1.61, 5.268], [2.455, 2.778, 5.648], [2.461, 7.958, 5.651], [7.55, 2.779, 5.656], [7.537, 7.968, 5.656], [9.797, 5.411, 6.106], [9.789, 0.231, 6.111], [4.699, 5.411, 6.108], [4.735, 0.211, 6.106], [1.267, 4.228, 6.434], [6.361, 4.234, 6.417], [1.268, 9.411, 6.422], [6.381, 9.409, 6.454], [8.222, 6.518, 7.047], [8.224, 1.328, 7.065], [3.133, 6.509, 7.052], [3.146, 1.314, 7.037], [3.594, 3.839, 7.32], [3.619, 9.022, 7.313], [8.701, 3.841, 7.319], [8.711, 9.037, 7.354], [0.386, 0.934, 7.943], [5.487, 0.925, 7.94], [5.474, 6.122, 7.948], [0.373, 6.122, 7.946], [2.03, 4.946, 8.272], [2.053, 10.13, 8.234], [7.151, 4.952, 8.242], [7.172, 10.145, 8.335], [9.345, 7.588, 8.723], [9.36, 2.375, 8.746], [4.306, 7.583, 8.727], [4.266, 2.362, 8.681], [0.859, 8.683, 9.068], [0.822, 3.553, 9.104], [5.932, 8.738, 9.11], [5.901, 3.535, 9.033], [2.708, 6.455, 9.654], [7.8, 6.463, 9.622], [2.68, 1.269, 9.606], [7.822, 1.266, 9.692], [3.158, 9.126, 9.86], [8.205, 3.96, 9.868], [3.182, 3.907, 9.897], [8.291, 9.089, 9.961], [5.034, 1.637, 10.571], [10.141, 1.681, 10.622], [10.194, 6.788, 10.648], [5.028, 6.889, 10.644], [6.758, 7.973, 11.001], [6.607, 2.92, 10.921], [1.661, 7.951, 10.853], [1.64, 2.776, 10.999], [3.699, 0.271, 11.214], [3.873, 5.302, 11.222], [8.878, 0.305, 11.452], [8.789, 5.431, 11.237], [0.282, 4.233, 11.715], [5.318, 9.411, 11.723], [0.297, 9.336, 11.56], [7.591, 6.615, 12.152], [2.526, 1.467, 12.147], [7.702, 9.228, 12.384], [7.944, 3.857, 12.31], [2.677, 9.11, 12.278], [2.655, 4.1, 12.354], [5.418, 4.26, 11.68], [7.238, 1.399, 12.148], [9.545, 0.804, 13.154], [2.562, 6.616, 12.195]], "held_atoms": [0, 1, 2, 3, 4, 5, 6, 7, 8, 9, 10, 11, 12, 13, 14, 15, 16, 17, 18, 19, 20, 21, 22, 23, 24, 25, 26, 27], "kicked_atoms": [90, 103], "direction_of_the_kick": [0, 0, 1], "moves_of_over_0.2_Å_by_the_end_of_the_trial_at_16.03_eV": {"O 56": [-0.14, -0.12, 0.13], "O 57": [-0.1, -0.14, 0.19], "O 58": [-0.09, -0.19, 0.09], "O 68": [-0.12, -0.03, 0.2], "O 70": [-0.03, -0.21, -0.09], "O 71": [-0.01, -0.24, -0.08], "O 73": [-0.06, -0.19, 0.02], "O 76": [-0.06, -0.19, 0.06], "O 79": [-0.19, -0.28, -0.07], "O 80": [-0.18, -0.01, 0.28], "O 81": [1.42, 1.16, 4.58], "O 82": [-0.01, -0.24, 0.01], "Hf 85": [-0.05, -0.27, -0.15], "Hf 86": [0.05, -0.31, -0.04], "Hf 87": [0.06, 0.28, 2.47], "Hf 88": [-0.35, 0.09, 0.12], "Hf 89": [0.18, -0.12, -0.08], "Hf 90": [1.54, 1.62, 7.65], "Hf 91": [-0.09, -0.2, 0.0], "F 92": [-0.24, -0.09, 0.85], "F 94": [1.36, 2.31, 6.45], "O 96": [-0.05, -0.11, 0.56], "F 97": [2.67, 1.53, 7.86], "F 98": [-0.14, -0.67, -0.08], "F 99": [-0.42, -0.06, -0.06], "F 100": [0.76, -0.02, 0.57], "O 101": [0.34, 0.13, -0.38], "F 102": [1.52, 0.74, 6.13], "F 103": [1.31, 2.92, 5.64], "F 104": [0.01, -0.35, 0.04]}}, "run_times": ["r²SCAN relaxation in VASP (105 atoms): 507 s on 32 vCPUs (AMD EPYC).", "single point in VASP (r²SCAN), 8 runs (100 to 105 atoms): 104 to 1,888 s each on 32 vCPUs (AMD EPYC, Intel Xeon).", "single points of a free atom or molecule in VASP, in several spin states (r²SCAN), 5 runs (2 to 5 atoms): 195 to 689 s each on 16 vCPUs (AMD EPYC, Intel Xeon).", "a leg of a r²SCAN trajectory in VASP, 20 runs (105 atoms): 302 to 4,863 s each on 32 vCPUs (AMD EPYC, Intel Xeon).", "single points in VASP (r²SCAN, r²SCAN+rVV10, PBEsol, RPBE), 2 runs (103 to 105 atoms): 189 to 571 s each on 32 vCPUs (AMD EPYC, Intel Xeon).", "single points of a free atom or molecule in VASP, in several spin states (r²SCAN, r²SCAN+rVV10, PBEsol, RPBE) (2 atoms): 173 s on 16 vCPUs (AMD EPYC).", "r²SCAN single point in VASP, with Bader's charges by critic2 (105 atoms): 126 s on 32 vCPUs (AMD EPYC).", "single points in VASP (r²SCAN, HSE06), 2 runs (103 to 105 atoms): 954 to 2,037 s each on 32 vCPUs (AMD EPYC, Intel Xeon).", "single points of a free atom or molecule in VASP, in several spin states (r²SCAN, HSE06) (2 atoms): 202 s on 16 vCPUs (Intel Xeon)."]}